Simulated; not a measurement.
{"formula": "Sr2GeSe2S2", "space_group": "Ama2", "property": "piezoelectric response", "method": {"name": "r²SCAN+rVV10, from the Berry phases and stresses of strained cells, the Born charges and the vibrations at Γ, at 0 K, with the response to a field in r²SCAN", "program": "dft", "known_error": "In our tests of r²SCAN on three crystals like wurtzite, d₃₃ was 2 to 20% from the measured one, and a soft crystal's coefficients, or those whose electrons' and atoms' parts largely cancel, can be much further off."}, "notes": ["The coefficients are the independent ones of one domain, in Voigt's notation, with x along a and y in the plane of a and b. e is for a held strain, and d for a free crystal. Both change sign in the inverted crystal.", "The remaining notes are on the crystal's structure and ground state.", "The gap in r²SCAN+rVV10 is typically 20 to 30% too narrow, by our tests."], "structure": {"cell": {"a": 10.034, "b": 10.278, "c": 7.245}, "sites": [["Sr", "4a", 0, 0, 0], ["Sr", "4b", 0.25, 0.1815, 0.4553], ["Ge", "4b", 0.25, 0.2818, 0.9604], ["Se", "8c", 0.0583, 0.2917, 0.1479], ["S", "4b", 0.25, 0.0867, 0.8275], ["S", "4b", 0.25, 0.4295, 0.7341]], "relaxed_in": "r²SCAN+rVV10", "starting_structure": "a calculated one, made by putting other elements into a structure from the Materials Project or the Crystallography Open Database and relaxing it with the learned potential PET-OMat"}, "values": {"largest_longitudinal_e_C_per_m2": 0.51, "largest_longitudinal_d_pC_per_N": 10.4, "largest_shear_d_pC_per_N": 21.5, "size_of_hydrostatic_d_pC_per_N": 3.4, "largest_longitudinal_g_mV_m_per_N": 98.2, "largest_thickness_coupling_k2_percent": 3.5, "largest_shear_thickness_coupling_k2_percent": 10.3, "largest_clamped_film_e31f_C_per_m2": 0.65, "largest_harvesting_figure_GPa": 4.2, "e_C_per_m2": {"e15": -0.53, "e24": -0.04, "e31": -0.38, "e32": -0.12, "e33": 0.25}, "d_pC_per_N": {"d15": -21.5, "d24": -1.8, "d31": -8.4, "d32": -1.9, "d33": 6.9}, "elastic_constants_GPa": {"C11": 68.3, "C12": 20.9, "C13": 33.0, "C22": 57.6, "C23": 23.9, "C33": 82.7, "C44": 21.8, "C55": 24.5, "C66": 21.3}}, "ground_state": {"method": "r²SCAN+rVV10", "program": "dft", "energy_above_hull_meV_per_atom": 0, "magnetic_order": "none"}, "notes_on_the_results": {"notes": ["The longitudinal e is largest in size along (x, y, z) = (0.85, 0.00, 0.53), at −0.51 C/m². Of that, −0.28 comes from the electrons with the atoms held, and −0.23 from the atoms' shifts, to which the vibration at 239 cm⁻¹ (74% S and 20% Sr, by kinetic energy) gives −0.15.", "A plate's most nearly longitudinal thickness vibration has a coupling k² of up to 3.5%, with the plate's normal along (x, y, z) = (0.87, 0.00, 0.50). Along it, the static permittivity with the cell held is 10.9, and the stiffness against stretching is 74 GPa. A shear thickness vibration's k² is up to 10.3%, with the normal along a. Its motion is along (x, y, z) = (0.00, 0.00, 1.00), with an e of 0.53 C/m² in size and a stiffness at zero field of 24.5 GPa. The static permittivity along that normal is 11.1.", "In a film that its substrate holds in the plane, the transverse coefficient e₃₁,f, which is the charge on its faces for a stretch in the plane, is up to 0.65 C/m² in size, with the film's normal along (x, y, z) = (0.86, 0.00, 0.50). With that normal, e₃₁,f is +0.65 C/m² for a stretch along (x, y, z) = (−0.50, 0.00, 0.86), against +0.09 for one across that. Of the +0.65, +0.32 comes from the electrons with the atoms held, and +0.33 from the atoms' shifts, to which the vibration at 239 cm⁻¹ (74% S and 20% Sr, by kinetic energy) gives +0.21. The harvesting figure e₃₁,f²/ε is up to 4.2 GPa, with the normal along (x, y, z) = (0.86, 0.00, 0.51), where the film's relative permittivity is 11.2.", "In size, the largest longitudinal d is 10.4 pC/N, along (x, y, z) = (0.85, 0.00, 0.52). The largest voltage coefficient g of a plate with electrodes on its faces, which is d over the free crystal's permittivity, both along its normal, is 98.2 mV m/N, along (x, y, z) = (0.85, 0.00, 0.53). The largest shear coefficient of any cut is 21.5 pC/N in size, with the field along a, and the shear in a plane that contains the field. The hydrostatic coefficient, which is the polarisation that an equal pressure on all sides gives, is 3.4 pC/N in size. For a field along the polar axis, in whichever sense gives the larger result, the least of the three principal strain coefficients is −6.9 pC/N."]}, "run_times": {"this_property": ["r²SCAN+rVV10 finite-difference Γ-point phonons with their ground state (14 atoms, 48 k-points): 2.4 min on 16 vCPUs (AMD EPYC).", "r²SCAN DFPT permittivity and Born charges with their ground state (14 atoms, 48 k-points, further k-points of its own for the field's response): 27 s on 16 vCPUs (AMD EPYC).", "r²SCAN+rVV10 single point with Berry-phase polarisation, 7 runs (14 atoms, 48 k-points): 21 to 27 s each on 4 vCPUs (AMD EPYC), summing to 2.9 min.", "Together these used 58 vCPU-minutes."]}}